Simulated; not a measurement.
{"formula": "SrCd2MnF8", "space_group": "I-4", "property": "refractive index and optical absorption", "method": {"name": "r²SCAN+U by independent particles, moved to HSE06's gap, without excitons, local fields, phonons or spin–orbit coupling", "program": "dft", "known_error": "We have no test on magnets, and in our tests on 54 other crystals with direct gaps over 1.2 eV, it missed the refractive index measured below the gap by 3% on average."}, "notes": ["In a magnet one shift for all transitions is crude, and those within an ion's own shell, which colour many such crystals, are missing.", "The onsets share the error of HSE06's gap. We have no test on such salts of divalent manganese, and in our tests on ten ionic halides without moments, to which it gave 4 to 6 eV, HSE06 was 1.1 to 2.6 eV narrower than the measured band gap.", "The remaining notes are on the crystal's structure and ground state.", "In our tests on five chlorides and bromides, the gap in r²SCAN with a U was up to 1.5 eV too narrow. We have tested no fluoride, whose gap may be several eV too narrow.", "r²SCAN+U can choose the wrong magnetic order, or give one to a crystal that really has none."], "caution": "The crystal's structure or ground state is in some doubt; see the notes after the results.", "values": {"refractive_index_at_long_wavelengths": 1.54, "electronic_permittivity": 2.38, "refractive_index_at_589_nm": 1.55, "refractive_index_at_589_nm_by_polarisation": {"across c": 1.55, "along c": 1.56}, "birefringence_at_long_wavelengths": 0.001, "birefringence_at_589_nm": 0.001, "abbe_number": 70, "onset_of_direct_absorption_at_1_per_μm_eV": 6.16, "onset_above_band_gap_eV": 1.85, "onset_of_direct_absorption_at_10_per_μm_eV": 7.05, "direct_absorption_at_589_nm_per_μm": 0, "efficiency_of_an_ideal_solar_cell_0.5_μm_thick_by_direct_absorption_percent": 0.0}, "structure": {"cell": {"a": 5.472, "c": 10.961}, "sites": [["Sr", "2a", 0, 0, 0], ["Cd", "2b", 0, 0, 0.5], ["Cd", "2c", 0, 0.5, 0.25], ["Mn", "2d", 0, 0.5, 0.75], ["F", "8g", 0.2117, 0.2609, 0.3818], ["F", "8g", 0.2237, 0.7229, 0.8593]], "relaxed_in": "r²SCAN+U (U = 1.7 eV on Mn)", "starting_structure": "a calculated one from the Alexandria database"}, "ground_state": {"method": "r²SCAN+U", "program": "dft", "energy_above_hull_meV_per_atom": 31, "magnetic_order": "ferromagnetic", "kind_of_order_is_decided_in_this_method": false}, "notes_on_the_results": {"notes": ["Every transition is moved up by 1.17 eV, which makes the least direct gap 4.35 eV, as in HSE06. The band gap in HSE06 is 4.31 eV, and without phonons nothing is absorbed between the two.", "The transition across r²SCAN+U's least direct gap, at Γ, is weak: its Kane energy 2|p|²/m is 0.04 eV, as a mean over polarisations (0.00 across c and 0.12 along c). The first transition at that point whose mean Kane energy is 1 eV or more lies 2.11 eV higher.", "Direct absorption that is under 1 per μm, but can still matter in a thick piece, begins at the least direct gap of 4.35 eV.", "Some polarisation reaches 1 per μm at 6.07 eV, and at 6.32 eV all of them do, a spread of 0.25 eV. By axis, it is first reached at 6.07 eV across c and 6.32 eV along c.", "Up to 11 eV, the mean ε₂, smoothed by 0.1 eV, has a peak of 1.3 at 10.1 eV.", "The remaining notes are on the crystal's structure and ground state.", "The magnetic order is undecided, since the lowest states are too close to rank with confidence.", "The gap depends on the order: in r²SCAN+U and on the same k-points, another state, with opposed spins and no net moment, has a gap that is 0.17 eV wider."]}, "run_times": {"this_property": ["HSE06 single point with band energies (12 atoms, 32 k-points, bands at 3 k-points, spin-polarised): 38 s on 16 vCPUs (Intel Xeon).", "r²SCAN+U single point with independent-particle optics (12 atoms, 256 k-points, 109 bands, k·p interpolation between the k-points, spin-polarised): 3.8 min on 4 vCPUs (Intel Xeon).", "r²SCAN+U single point with independent-particle optics (12 atoms, 256 k-points, 1 k-point for the optics, 30 empty bands, spin-polarised): 32 s on 16 vCPUs (Intel Xeon).", "Together these used 34 vCPU-minutes."]}}